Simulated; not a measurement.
{"formula": "Ca2Fe2Si2N", "space_group": "C2/m", "property": "altermagnetism and spin splitting", "method": {"name": "r²SCAN", "program": "dft", "known_error": "Its classing of a given order agreed with a second analysis for all 137 antiferromagnets in our tests, so it is as sure as the calculated order and structure."}, "notes": ["These values belong to the calculated collinear order, which may well not be the real one, and another order would have others.", "In the calculated order, spins are opposed in half of the Fe–Fe pairs at 2.91 Å and in all at 3.61 Å. The real crystal's pattern can be another.", "The remaining notes are on the crystal's structure and ground state.", "r²SCAN can give a metal moments that are too large, or that the real one lacks, and can choose the wrong order."], "caution": "The crystal's structure or ground state is in some doubt; see the notes after the results.", "values": {"is_altermagnet": false, "largest_spin_moment_within_a_sphere_μB": 2.05}, "structure": {"cell": {"a": 10.853, "b": 3.913, "c": 6.983, "beta": 130.63}, "sites": [["Ca", "4i", 0.4363, 0, 0.7131], ["Fe", "4i", 0.1974, 0, 0.0879], ["Si", "4i", 0.1496, 0, 0.7042], ["N", "2a", 0, 0, 0]], "relaxed_in": "r²SCAN", "starting_structure": "a calculated one, made by putting other elements into a structure from the Materials Project or the Crystallography Open Database and relaxing it with the learned potential PET-OMat"}, "ground_state": {"method": "r²SCAN", "program": "dft", "energy_above_hull_meV_per_atom": 106, "magnetic_order": "antiferromagnetic"}, "notes_on_the_results": {"notes": ["It isn't an altermagnet, since a translation takes one spin's atoms to the other's, which makes the two spins' bands the same at every k-point. None of the orders that were searched is one.", "The remaining notes are on the crystal's structure and ground state.", "In its magnetic order, a distortion strains the crystal by up to 0.3% and shifts atoms by up to 0.01 Å, which is averaged out in the structure that is given."]}}